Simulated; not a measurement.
{"series": "Al adatoms on faces of Pt", "what_changes": "the face", "about": "These values are gathered from the members' own records, and the series may have further members that aren't given here. A pair of members is compared in the methods that have both. The methods disagree on it if two put it in opposite orders, each by more than any stated margin, and it's otherwise too close to tell if one is within that margin. Signs are counted likewise. A percentage is null where the mean size is within the margin. Agreement between methods doesn't show that they're right.", "quantities": [{"quantity": "barrier for hopping, in the easiest direction, in eV", "methods_and_checks": ["Plane-wave PAW in the DFT code. Sites and paths were searched on a learned potential that was corrected to each member's first method, and were converged in every semilocal one, while any hybrid's values are single points. A barrier for hopping is the highest saddle on the lowest route that was found from the adatom's lowest site to a copy of it, less that site's energy. On flat faces, mostly of metals, r²SCAN+rVV10's barriers have a median error of 26% against 87 measurements, which misses our mark of 20%."], "members": [{"member": "Pt(100)", "r²SCAN+rVV10": 1.394, "PBEsol": 1.343, "RPBE": 1.272}, {"member": "Pt(111)", "note": "Its own record lists a doubt.", "r²SCAN+rVV10": 0.263, "PBEsol": 0.243, "RPBE": 0.229}], "agreement": {"margin": 0.02, "all methods": {"on_each_member's_sign": {"agree": 2, "disagree": 0}, "on_each_pair's_order": {"agree": 1, "disagree": 0}}, "PBEsol against r²SCAN+rVV10": {"on_each_member's_sign": {"agree": 2, "disagree": 0}, "on_each_pair's_order": {"agree": 1, "disagree": 0}, "mean_difference": -0.0355, "mean_absolute_difference_as_percent_of_the_mean_size": 4.3, "mean_absolute_difference_in_changes_between_members_as_percent_of_their_mean_size": 2.7}, "RPBE against r²SCAN+rVV10": {"on_each_member's_sign": {"agree": 2, "disagree": 0}, "on_each_pair's_order": {"agree": 1, "disagree": 0}, "mean_difference": -0.078, "mean_absolute_difference_as_percent_of_the_mean_size": 9.4, "mean_absolute_difference_in_changes_between_members_as_percent_of_their_mean_size": 7.8}}}, {"quantity": "adsorption energy, in eV", "methods_and_checks": ["Plane-wave PAW in the DFT code. Sites and paths were searched on a learned potential that was corrected to each member's first method, and were converged in every semilocal one, while any hybrid's values are single points. An adsorption energy is from the clean slab and the free atom, and is negative where the atom binds. Against 26 measured adsorption energies of metal atoms, nearly all on metals, r²SCAN+rVV10's median error is 26% (0.53 eV; always guessing the measured median gives 15%), and it binds too strongly in 21. That misses our mark of 10%."], "members": [{"member": "Pt(100)", "r²SCAN+rVV10": -6.467, "PBEsol": -6.336, "RPBE": -5.477}, {"member": "Pt(111)", "note": "Its own record lists a doubt.", "r²SCAN+rVV10": -5.277, "PBEsol": -5.18, "RPBE": -4.425}], "agreement": {"margin": 0.02, "all methods": {"on_each_member's_sign": {"agree": 2, "disagree": 0}, "on_each_pair's_order": {"agree": 1, "disagree": 0}}, "PBEsol against r²SCAN+rVV10": {"on_each_member's_sign": {"agree": 2, "disagree": 0}, "on_each_pair's_order": {"agree": 1, "disagree": 0}, "mean_difference": 0.114, "mean_absolute_difference_as_percent_of_the_mean_size": 1.9, "mean_absolute_difference_in_changes_between_members_as_percent_of_their_mean_size": 2.9}, "RPBE against r²SCAN+rVV10": {"on_each_member's_sign": {"agree": 2, "disagree": 0}, "on_each_pair's_order": {"agree": 1, "disagree": 0}, "mean_difference": 0.921, "mean_absolute_difference_as_percent_of_the_mean_size": 15.7, "mean_absolute_difference_in_changes_between_members_as_percent_of_their_mean_size": 11.6}}}]}